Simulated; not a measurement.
{"material": "amorphous Si₀.₈Ga₀.₂O₁.₆₃N₀.₁₈ on GaSb", "family": "amorphous insulators on silicon, germanium and other cubic channels", "design": {"channel": "GaSb", "host": "Si", "guest": "Ga", "share": 0.2, "nitrogen": 0.1}, "what": "one periodic stack of amorphous Si₀.₈Ga₀.₂O₁.₆₃N₀.₁₈ and GaSb(001), with two interfaces", "formula": "Ga61N13O116Sb40Si52", "method": "A stack is periodic, with two abrupt interfaces on GaSb(001), and has no native oxide, interlayer, hydrogen or fixed charge. Both of the channel's faces end in Ga. The insulator has just enough extra anions to take the electrons of the faces' cut bonds. The insulator was melted and quenched between the faces by the learned potential PET-MAD, with every mass set to 25 u, under restraints that keep the channel whole, its back bonds free of anions, the anions apart and the film unpolarised. Then r²SCAN relaxed it for up to about eight steps at one k-point, with the channel's inner planes held, and lined up the two sides by the potentials at their atoms. The insulator's edges are medians over 6 cells of the glass alone, which PET-MAD quenched and r²SCAN relaxed. They are from PBE0 with 1/ε∞ of exact exchange, in one snapshot of PET-MAD's zero-point and 300 K vibrations. The channel's edges are HSE06's at r²SCAN's lattice, with the valence edge raised as spin–orbit coupling raises r²SCAN's. The code is our DFT code, but for the channel's lattice and spin–orbit shift and the glass's ε∞, which are VASP's.", "check_against_measurements": {"summary": "This method failed its check, against internal photoemission from one group on 12 channels and photoemission from seven groups on silicon. Between channels, a change in the insulator's conduction edge over the channel's valence edge was 0.68 eV off (root mean square), where 0.5 was allowed and predicting no change gives 0.70. A change of insulator was 0.69 eV off for electrons, against 0.64, and 0.87 for holes, against 0.92. Without silica, both were about twice as far off as predicting no change. Against internal photoemission, the conduction edges of insulators other than silica lay 0.5 eV too low on silicon, on average, and 0.5 eV too high on germanium. Barriers for holes were 0.7 eV too high on average, and Al₂O₃'s and HfO₂'s on silicon 0.9 to 2.3 eV too high. Nine of the alloy channels weren't compared, SiGe among them. The channel's gap, which the barrier for electrons subtracts, is unchecked, as are the density, the permittivity and the bonds.", "properties": {}}, "caveats": ["The potential feels no long-range field, and it sets where the ions near the interface end up, and so the interface's dipole. Melting eight pairs again in r²SCAN moved their mean barriers by up to 0.7 eV, and the standard errors leave that out.", "A stack has a gap if r²SCAN gives it over 0.3 eV at its one k-point. The others are averaged in, and the mean is unsound if they are the majority.", "By our own rule, a cell is partly crystallised if its cations' strongest Bragg peak is over half a perfect crystal's. Glassy ones have 0.15 to 0.4 of it, and some lie between.", "The hybrid's gaps of these glasses can miss those of real films by about 2 eV either way. Silica's is 9.9 eV against a measured 8.9 (Afanas'ev and Stesmans, 2000)."], "this_stack": {"electron_barrier_ev": 3.561, "hole_barrier_ev": 3.66, "r2scan_gap_at_one_k_point_ev": 0.048}, "mean_of_all_stacks": {"electron_barrier_ev": 3.12, "hole_barrier_ev": 4.104, "percent_with_a_gap": 50.0}, "partly_crystallised": false, "strongest_bragg_peak_of_the_cations": 0.16, "mean_atom_of_the_channel_faces": {"bonds_to_insulator_anions": 1.938, "bonds_to_insulator_cations": 0.25, "bonds_along_the_face": 0.0, "share_with_under_four_bonds": 0.062}, "largest_force_left_ev_angstrom": 0.197, "quench_ps": 13.8, "structure_from_learned_potential": {"lattice_angstrom": [[12.272, 0.0, 0.0], [0.0, 12.272, 0.0], [0.0, 0.0, 34.827]], "sites_fractional": [["Ga", 0.9951, 0.0043, 0.4304], ["Ga", 0.212, 0.2131, 0.4374], ["Ga", 0.0236, 0.554, 0.4456], ["Ga", 0.2398, 0.7516, 0.4398], ["Ga", 0.5202, 0.0457, 0.4487], ["Ga", 0.7234, 0.2419, 0.447], ["Ga", 0.5217, 0.4754, 0.438], ["Ga", 0.7057, 0.7089, 0.4366], ["Sb", 0.1207, 0.3868, 0.4021], ["Sb", 0.3741, 0.1227, 0.3978], ["Sb", 0.123, 0.872, 0.3922], ["Sb", 0.3762, 0.6176, 0.4013], ["Sb", 0.6341, 0.3629, 0.391], ["Sb", 0.8581, 0.1323, 0.3964], ["Sb", 0.6169, 0.8836, 0.4019], ["Sb", 0.8736, 0.6295, 0.3954], ["Ga", 0.9968, 0.2553, 0.3552], ["Ga", 0.2509, 0.9991, 0.3515], ["Ga", 0.9962, 0.7486, 0.3503], ["Ga", 0.2509, 0.4996, 0.3546], ["Ga", 0.495, 0.2475, 0.3514], ["Ga", 0.745, 0.9952, 0.3536], ["Ga", 0.4956, 0.7513, 0.3559], ["Ga", 0.7549, 0.5003, 0.3512], ["Sb", 0.125, 0.125, 0.3083], ["Sb", 0.375, 0.375, 0.3083], ["Sb", 0.125, 0.625, 0.3083], ["Sb", 0.375, 0.875, 0.3083], ["Sb", 0.625, 0.125, 0.3083], ["Sb", 0.875, 0.375, 0.3083], ["Sb", 0.625, 0.625, 0.3083], ["Sb", 0.875, 0.875, 0.3083], ["Ga", 0.0, 0.0, 0.2643], ["Ga", 0.25, 0.25, 0.2643], ["Ga", 0.0, 0.5, 0.2643], ["Ga", 0.25, 0.75, 0.2643], ["Ga", 0.5, 0.0, 0.2643], ["Ga", 0.75, 0.25, 0.2643], ["Ga", 0.5, 0.5, 0.2643], ["Ga", 0.75, 0.75, 0.2643], ["Sb", 0.125, 0.375, 0.2202], ["Sb", 0.375, 0.125, 0.2202], ["Sb", 0.125, 0.875, 0.2202], ["Sb", 0.375, 0.625, 0.2202], ["Sb", 0.625, 0.375, 0.2202], ["Sb", 0.875, 0.125, 0.2202], ["Sb", 0.625, 0.875, 0.2202], ["Sb", 0.875, 0.625, 0.2202], ["Ga", 0.0, 0.25, 0.1762], ["Ga", 0.25, 0.0, 0.1762], ["Ga", 0.0, 0.75, 0.1762], ["Ga", 0.25, 0.5, 0.1762], ["Ga", 0.5, 0.25, 0.1762], ["Ga", 0.75, 0.0, 0.1762], ["Ga", 0.5, 0.75, 0.1762], ["Ga", 0.75, 0.5, 0.1762], ["Sb", 0.125, 0.125, 0.1321], ["Sb", 0.375, 0.375, 0.1321], ["Sb", 0.125, 0.625, 0.1321], ["Sb", 0.375, 0.875, 0.1321], ["Sb", 0.625, 0.125, 0.1321], ["Sb", 0.875, 0.375, 0.1321], ["Sb", 0.625, 0.625, 0.1321], ["Sb", 0.875, 0.875, 0.1321], ["Ga", 0.9988, 0.0025, 0.0875], ["Ga", 0.2605, 0.2416, 0.0889], ["Ga", 0.0035, 0.4986, 0.0901], ["Ga", 0.2558, 0.7482, 0.0872], ["Ga", 0.4949, 0.003, 0.0858], ["Ga", 0.7445, 0.256, 0.0886], ["Ga", 0.5062, 0.4992, 0.0868], ["Ga", 0.7489, 0.749, 0.0871], ["Sb", 0.1204, 0.36, 0.0503], ["Sb", 0.3702, 0.1211, 0.0396], ["Sb", 0.1263, 0.8733, 0.045], ["Sb", 0.39, 0.6324, 0.0426], ["Sb", 0.6355, 0.3829, 0.0418], ["Sb", 0.8661, 0.1293, 0.0468], ["Sb", 0.6144, 0.8663, 0.0419], ["Sb", 0.8879, 0.6287, 0.0469], ["Ga", 0.0098, 0.2285, 0.9999], ["Ga", 0.1857, 0.025, 0.9965], ["Ga", 0.986, 0.7688, 1.0], ["Ga", 0.2395, 0.5041, 0.0164], ["Ga", 0.5174, 0.2425, 0.0005], ["Ga", 0.7633, 0.9735, 0.0046], ["Ga", 0.4983, 0.7524, 0.9877], ["Ga", 0.7937, 0.491, 0.001], ["O", 0.6191, 0.5069, 0.771], ["Si", 0.803, 0.3161, 0.6974], ["Si", 0.7168, 0.4753, 0.8746], ["O", 0.4872, 0.9596, 0.722], ["O", 0.5392, 0.0114, 0.5574], ["O", 0.2864, 0.2605, 0.9204], ["O", 0.8608, 0.8137, 0.7078], ["Ga", 0.1073, 0.688, 0.7975], ["O", 0.484, 0.4454, 0.7182], ["Si", 0.1561, 0.4073, 0.6868], ["O", 0.6625, 0.5767, 0.8974], ["Si", 0.7397, 0.4693, 0.6318], ["Si", 0.3968, 0.9127, 0.8334], ["Si", 0.6672, 0.0359, 0.6442], ["O", 0.5742, 0.9358, 0.6395], ["Si", 0.3916, 0.336, 0.9268], ["Ga", 0.086, 0.1624, 0.5803], ["O", 0.4772, 0.2906, 0.8957], ["O", 0.2326, 0.362, 0.8089], ["O", 0.4863, 0.1569, 0.6113], ["Si", 0.9917, 0.7744, 0.6932], ["O", 0.7481, 0.2516, 0.7963], ["Si", 0.0508, 0.9461, 0.6277], ["O", 0.3774, 0.0801, 0.6714], ["Si", 0.036, 0.4566, 0.8959], ["Si", 0.2844, 0.5871, 0.6607], ["O", 0.6013, 0.2237, 0.5491], ["O", 0.9817, 0.4866, 0.6127], ["N", 0.0389, 0.9705, 0.8384], ["N", 0.9752, 0.3363, 0.907], ["O", 0.9553, 0.6666, 0.8085], ["O", 0.0897, 0.1103, 0.4532], ["Ga", 0.7143, 0.7332, 0.5301], ["O", 0.2727, 0.6931, 0.632], ["O", 0.3908, 0.9177, 0.8802], ["O", 0.9838, 0.5169, 0.8593], ["O", 0.1655, 0.5908, 0.9857], ["Si", 0.1579, 0.7345, 0.5096], ["O", 0.7986, 0.3839, 0.602], ["O", 0.1931, 0.5703, 0.7879], ["O", 0.0134, 0.7418, 0.7399], ["O", 0.585, 0.9475, 0.9097], ["Si", 0.1856, 0.1887, 0.9351], ["Si", 0.9954, 0.4018, 0.7492], ["O", 0.0249, 0.5421, 0.931], ["O", 0.4551, 0.6365, 0.5018], ["Si", 0.2875, 0.1581, 0.5289], ["Si", 0.4027, 0.3982, 0.6868], ["N", 0.8368, 0.8105, 0.5471], ["Si", 0.5974, 0.0339, 0.7217], ["O", 0.0551, 0.7444, 0.9542], ["O", 0.2483, 0.804, 0.7553], ["Si", 0.3722, 0.9783, 0.7008], ["Si", 0.509, 0.4391, 0.7639], ["O", 0.0326, 0.1187, 0.5333], ["N", 0.5324, 0.4273, 0.4902], ["Ga", 0.5305, 0.2808, 0.5082], ["O", 0.121, 0.2613, 0.9672], ["O", 0.5105, 0.7114, 0.644], ["Si", 0.0082, 0.2294, 0.8779], ["Si", 0.6864, 0.6469, 0.9369], ["Si", 0.5847, 0.0798, 0.8094], ["O", 0.3985, 0.2116, 0.5157], ["Si", 0.9476, 0.0013, 0.8727], ["Ga", 0.9351, 0.9958, 0.9583], ["Si", 0.9602, 0.7938, 0.566], ["O", 0.6557, 0.5977, 0.5327], ["Ga", 0.9889, 0.2241, 0.6548], ["O", 0.3992, 0.4794, 0.7857], ["O", 0.9701, 0.6663, 0.666], ["O", 0.8265, 0.9276, 0.8691], ["Ga", 0.8783, 0.7502, 0.7668], ["Si", 0.2365, 0.9359, 0.7684], ["O", 0.8863, 0.3631, 0.7296], ["N", 0.3251, 0.8562, 0.6826], ["O", 0.1796, 0.5101, 0.6571], ["Si", 0.4774, 0.161, 0.6578], ["O", 0.783, 0.4142, 0.909], ["O", 0.0693, 0.302, 0.7643], ["Ga", 0.1398, 0.8593, 0.832], ["O", 0.1221, 0.6641, 0.4688], ["O", 0.759, 0.6631, 0.7707], ["O", 0.0038, 0.8904, 0.6665], ["O", 0.3917, 0.5046, 0.6548], ["Si", 0.0544, 0.0523, 0.7983], ["Si", 0.9249, 0.3842, 0.5894], ["O", 0.2254, 0.6649, 0.5402], ["O", 0.9405, 0.1026, 0.7845], ["O", 0.7763, 0.5826, 0.9616], ["O", 0.975, 0.6888, 0.5928], ["N", 0.9082, 0.1363, 0.8662], ["O", 0.6655, 0.1858, 0.9012], ["Ga", 0.8376, 0.1539, 0.8173], ["O", 0.1999, 0.2143, 0.4953], ["O", 0.4503, 0.7958, 0.8208], ["N", 0.5969, 0.1097, 0.6788], ["O", 0.9225, 0.9616, 0.4724], ["O", 0.4388, 0.3322, 0.9697], ["O", 0.7105, 0.032, 0.821], ["O", 0.4341, 0.84, 0.952], ["O", 0.3574, 0.463, 0.9188], ["O", 0.411, 0.8452, 0.5415], ["Si", 0.5768, 0.1267, 0.5781], ["Si", 0.5873, 0.2604, 0.8737], ["O", 0.8025, 0.5876, 0.6263], ["O", 0.1073, 0.1634, 0.8983], ["Si", 0.5438, 0.8813, 0.55], ["O", 0.2289, 0.1875, 0.5691], ["Si", 0.556, 0.7488, 0.8433], ["O", 0.7626, 0.4251, 0.6744], ["O", 0.5934, 0.1746, 0.4668], ["Si", 0.2342, 0.8113, 0.6488], ["O", 0.8224, 0.2248, 0.9471], ["O", 0.2921, 0.0112, 0.7365], ["Ga", 0.5066, 0.5791, 0.62], ["Si", 0.067, 0.1755, 0.4944], ["O", 0.1487, 0.7665, 0.6855], ["O", 0.0548, 0.0804, 0.6256], ["O", 0.8911, 0.3918, 0.9788], ["Si", 0.9061, 0.3705, 0.4976], ["Si", 0.2635, 0.7606, 0.7128], ["Si", 0.7134, 0.1494, 0.9427], ["O", 0.6847, 0.0963, 0.6037], ["N", 0.8529, 0.2149, 0.671], ["O", 0.1636, 0.4344, 0.8887], ["Si", 0.865, 0.3463, 0.9358], ["O", 0.6905, 0.9373, 0.7206], ["O", 0.2348, 0.0748, 0.9516], ["O", 0.5922, 0.6367, 0.8247], ["Si", 0.1312, 0.2775, 0.804], ["O", 0.8395, 0.8724, 0.7939], ["O", 0.544, 0.3161, 0.7747], ["O", 0.5955, 0.8048, 0.5848], ["O", 0.9266, 0.3862, 0.5432], ["O", 0.8893, 0.8835, 0.9913], ["N", 0.2467, 0.8258, 0.488], ["N", 0.7748, 0.02, 0.95], ["O", 0.1065, 0.9635, 0.7676], ["O", 0.5642, 0.1829, 0.837], ["O", 0.2802, 0.3842, 0.7032], ["Si", 0.3417, 0.9151, 0.5062], ["Si", 0.9141, 0.5427, 0.8214], ["Si", 0.7606, 0.8764, 0.6868], ["O", 0.997, 0.2807, 0.4828], ["O", 0.0337, 0.0717, 0.9884], ["O", 0.9362, 0.4871, 0.4794], ["O", 0.4208, 0.5774, 0.5796], ["O", 0.2845, 0.0247, 0.5239], ["Si", 0.4816, 0.8653, 0.9096], ["O", 0.6955, 0.2814, 0.7222], ["Ga", 0.7249, 0.9054, 0.9164], ["O", 0.0462, 0.2941, 0.8393], ["Si", 0.5648, 0.5621, 0.5017], ["Si", 0.9333, 0.6067, 0.6261], ["O", 0.075, 0.4617, 0.7183], ["O", 0.4472, 0.2866, 0.6686], ["Si", 0.2644, 0.5191, 0.8925], ["O", 0.6369, 0.3773, 0.8602], ["O", 0.9905, 0.9043, 0.5895], ["O", 0.6129, 0.4823, 0.6237], ["O", 0.3092, 0.5374, 0.8496], ["O", 0.9929, 0.9621, 0.9133], ["O", 0.0466, 0.7843, 0.5287], ["O", 0.7867, 0.7402, 0.4787], ["Si", 0.5942, 0.8058, 0.6328], ["O", 0.5219, 0.7516, 0.8883], ["N", 0.7785, 0.526, 0.8323], ["Si", 0.7605, 0.9069, 0.8273], ["O", 0.1116, 0.2967, 0.6685], ["O", 0.6148, 0.5968, 0.4562], ["O", 0.7391, 0.7645, 0.9266], ["O", 0.1774, 0.899, 0.6221], ["Si", 0.6899, 0.5855, 0.7984], ["O", 0.5775, 0.6523, 0.9631], ["O", 0.6604, 0.8305, 0.838], ["O", 0.7022, 0.7849, 0.6595], ["O", 0.4319, 0.9543, 0.4757], ["Si", 0.6532, 0.2466, 0.7635], ["Ga", 0.87, 0.853, 0.4976], ["O", 0.4859, 0.9983, 0.8162], ["Si", 0.2814, 0.4876, 0.807], ["N", 0.6035, 0.1134, 0.7621], ["O", 0.7892, 0.3212, 0.4848], ["Si", 0.1151, 0.6305, 0.9454], ["O", 0.9592, 0.4728, 0.7857], ["O", 0.996, 0.2734, 0.6006], ["O", 0.6173, 0.8427, 0.5147], ["O", 0.6244, 0.1623, 0.9762], ["O", 0.2139, 0.6292, 0.9129], ["Ga", 0.3728, 0.6645, 0.5435], ["O", 0.151, 0.1461, 0.8032], ["O", 0.7811, 0.9782, 0.6572], ["N", 0.2719, 0.9313, 0.8149], ["O", 0.304, 0.638, 0.7044]]}, "structure_after_r2scan": {"lattice_angstrom": [[12.272, 0.0, 0.0], [0.0, 12.272, 0.0], [0.0, 0.0, 34.827]], "sites_fractional": [["Ga", 0.9926, 0.0015, 0.4298], ["Ga", 0.2087, 0.2134, 0.4369], ["Ga", 0.0198, 0.5508, 0.445], ["Ga", 0.2352, 0.7494, 0.4393], ["Ga", 0.5141, 0.0439, 0.4487], ["Ga", 0.7182, 0.2376, 0.4468], ["Ga", 0.5167, 0.4752, 0.4369], ["Ga", 0.7014, 0.7077, 0.4363], ["Sb", 0.1194, 0.3864, 0.4018], ["Sb", 0.3709, 0.1247, 0.3977], ["Sb", 0.1215, 0.8715, 0.3916], ["Sb", 0.3735, 0.6174, 0.4014], ["Sb", 0.6325, 0.3624, 0.3908], ["Sb", 0.8554, 0.1313, 0.3965], ["Sb", 0.6143, 0.8844, 0.4023], ["Sb", 0.871, 0.6296, 0.3954], ["Ga", 0.995, 0.2547, 0.3557], ["Ga", 0.251, 0.9991, 0.3517], ["Ga", 0.9945, 0.7471, 0.3503], ["Ga", 0.2503, 0.4988, 0.3544], ["Ga", 0.4939, 0.2467, 0.3513], ["Ga", 0.7438, 0.9935, 0.3538], ["Ga", 0.4952, 0.7516, 0.3563], ["Ga", 0.7547, 0.4994, 0.3515], ["Sb", 0.125, 0.125, 0.3083], ["Sb", 0.375, 0.375, 0.3083], ["Sb", 0.125, 0.625, 0.3083], ["Sb", 0.375, 0.875, 0.3083], ["Sb", 0.625, 0.125, 0.3083], ["Sb", 0.875, 0.375, 0.3083], ["Sb", 0.625, 0.625, 0.3083], ["Sb", 0.875, 0.875, 0.3083], ["Ga", 0.0, 0.0, 0.2643], ["Ga", 0.25, 0.25, 0.2643], ["Ga", 0.0, 0.5, 0.2643], ["Ga", 0.25, 0.75, 0.2643], ["Ga", 0.5, 0.0, 0.2643], ["Ga", 0.75, 0.25, 0.2643], ["Ga", 0.5, 0.5, 0.2643], ["Ga", 0.75, 0.75, 0.2643], ["Sb", 0.125, 0.375, 0.2202], ["Sb", 0.375, 0.125, 0.2202], ["Sb", 0.125, 0.875, 0.2202], ["Sb", 0.375, 0.625, 0.2202], ["Sb", 0.625, 0.375, 0.2202], ["Sb", 0.875, 0.125, 0.2202], ["Sb", 0.625, 0.875, 0.2202], ["Sb", 0.875, 0.625, 0.2202], ["Ga", 0.0, 0.25, 0.1762], ["Ga", 0.25, 0.0, 0.1762], ["Ga", 0.0, 0.75, 0.1762], ["Ga", 0.25, 0.5, 0.1762], ["Ga", 0.5, 0.25, 0.1762], ["Ga", 0.75, 0.0, 0.1762], ["Ga", 0.5, 0.75, 0.1762], ["Ga", 0.75, 0.5, 0.1762], ["Sb", 0.125, 0.125, 0.1321], ["Sb", 0.375, 0.375, 0.1321], ["Sb", 0.125, 0.625, 0.1321], ["Sb", 0.375, 0.875, 0.1321], ["Sb", 0.625, 0.125, 0.1321], ["Sb", 0.875, 0.375, 0.1321], ["Sb", 0.625, 0.625, 0.1321], ["Sb", 0.875, 0.875, 0.1321], ["Ga", 0.9976, 0.002, 0.0876], ["Ga", 0.2623, 0.2389, 0.089], ["Ga", 0.0059, 0.4961, 0.0901], ["Ga", 0.2562, 0.7473, 0.087], ["Ga", 0.4959, 0.0002, 0.0857], ["Ga", 0.7445, 0.2551, 0.0885], ["Ga", 0.507, 0.4984, 0.0863], ["Ga", 0.7496, 0.7471, 0.0869], ["Sb", 0.1192, 0.3542, 0.0499], ["Sb", 0.367, 0.1148, 0.0391], ["Sb", 0.1222, 0.8696, 0.0448], ["Sb", 0.3864, 0.6285, 0.0414], ["Sb", 0.634, 0.379, 0.0406], ["Sb", 0.8633, 0.1254, 0.0456], ["Sb", 0.6116, 0.8601, 0.0414], ["Sb", 0.8875, 0.624, 0.0463], ["Ga", 0.0054, 0.2301, 0.9989], ["Ga", 0.178, 0.0216, 0.9962], ["Ga", 0.9832, 0.7639, 0.9995], ["Ga", 0.2373, 0.4974, 0.016], ["Ga", 0.515, 0.2354, 0.0013], ["Ga", 0.7604, 0.9668, 0.0047], ["Ga", 0.4955, 0.745, 0.9868], ["Ga", 0.7947, 0.4844, 0.0005], ["O", 0.6144, 0.4994, 0.77], ["Si", 0.7975, 0.3064, 0.6955], ["Si", 0.7123, 0.4671, 0.8748], ["O", 0.4764, 0.9551, 0.7216], ["O", 0.5304, 0.0107, 0.5547], ["O", 0.2837, 0.2495, 0.919], ["O", 0.8475, 0.8072, 0.7037], ["Ga", 0.1111, 0.6665, 0.8112], ["O", 0.4754, 0.4382, 0.7177], ["Si", 0.148, 0.4005, 0.685], ["O", 0.6599, 0.5695, 0.8975], ["Si", 0.7326, 0.4625, 0.6304], ["Si", 0.3933, 0.9037, 0.8324], ["Si", 0.6543, 0.03, 0.6424], ["O", 0.5607, 0.9306, 0.6369], ["Si", 0.3878, 0.3247, 0.9273], ["Ga", 0.0801, 0.1586, 0.5785], ["O", 0.4754, 0.2819, 0.8964], ["O", 0.2335, 0.3456, 0.8102], ["O", 0.4741, 0.1504, 0.6102], ["Si", 0.9776, 0.7698, 0.6908], ["O", 0.744, 0.2426, 0.7949], ["Si", 0.0447, 0.9407, 0.626], ["O", 0.3661, 0.0737, 0.6708], ["Si", 0.0319, 0.4469, 0.8944], ["Si", 0.2748, 0.5808, 0.6595], ["O", 0.5905, 0.2233, 0.549], ["O", 0.9739, 0.4814, 0.6109], ["N", 0.0345, 0.9617, 0.8388], ["N", 0.9691, 0.3277, 0.9058], ["O", 0.9552, 0.655, 0.8086], ["O", 0.0867, 0.1097, 0.4516], ["Ga", 0.7055, 0.7347, 0.5293], ["O", 0.2638, 0.6865, 0.6306], ["O", 0.3862, 0.9075, 0.8793], ["O", 0.9863, 0.5026, 0.8557], ["O", 0.1539, 0.5744, 0.985], ["Si", 0.1499, 0.7324, 0.5085], ["O", 0.7912, 0.3768, 0.6005], ["O", 0.1861, 0.5522, 0.7923], ["O", 0.0013, 0.7382, 0.7363], ["O", 0.5811, 0.9392, 0.9085], ["Si", 0.1808, 0.1815, 0.9341], ["Si", 0.9914, 0.3914, 0.7476], ["O", 0.0163, 0.5367, 0.928], ["O", 0.4468, 0.6347, 0.5006], ["Si", 0.2812, 0.1579, 0.5276], ["Si", 0.3943, 0.3924, 0.6859], ["N", 0.8278, 0.8117, 0.5463], ["Si", 0.5875, 0.0272, 0.7204], ["O", 0.0521, 0.7356, 0.954], ["O", 0.2397, 0.7941, 0.7548], ["Si", 0.3615, 0.9714, 0.7002], ["Si", 0.5044, 0.4308, 0.7631], ["O", 0.0276, 0.1168, 0.5314], ["N", 0.5276, 0.4267, 0.489], ["Ga", 0.5239, 0.2812, 0.5075], ["O", 0.1183, 0.2564, 0.966], ["O", 0.498, 0.706, 0.6399], ["Si", 0.0024, 0.2203, 0.8768], ["Si", 0.6845, 0.6397, 0.937], ["Si", 0.5803, 0.0715, 0.8086], ["O", 0.3917, 0.211, 0.5136], ["Si", 0.942, 0.9931, 0.8726], ["Ga", 0.9299, 0.9927, 0.9582], ["Si", 0.9516, 0.7901, 0.5644], ["O", 0.6468, 0.5989, 0.5322], ["Ga", 0.9829, 0.2151, 0.6517], ["O", 0.3957, 0.4684, 0.7861], ["O", 0.9613, 0.6613, 0.6631], ["O", 0.8212, 0.9191, 0.8687], ["Ga", 0.8789, 0.7399, 0.7672], ["Si", 0.2283, 0.9251, 0.7679], ["O", 0.8879, 0.3428, 0.7266], ["N", 0.3165, 0.8487, 0.682], ["O", 0.1714, 0.5022, 0.655], ["Si", 0.4657, 0.1543, 0.6568], ["O", 0.7767, 0.406, 0.9097], ["O", 0.0699, 0.2971, 0.7639], ["Ga", 0.1392, 0.8537, 0.8342], ["O", 0.1174, 0.6611, 0.4675], ["O", 0.7585, 0.653, 0.7712], ["O", 0.9951, 0.8857, 0.6642], ["O", 0.3837, 0.4992, 0.6539], ["Si", 0.0483, 0.0414, 0.7981], ["Si", 0.9176, 0.3793, 0.5876], ["O", 0.2165, 0.6624, 0.5393], ["O", 0.9349, 0.0919, 0.7839], ["O", 0.7761, 0.5763, 0.9614], ["O", 0.965, 0.6829, 0.59], ["N", 0.9022, 0.1274, 0.8655], ["O", 0.6629, 0.1778, 0.9008], ["Ga", 0.8317, 0.1435, 0.8164], ["O", 0.1941, 0.2154, 0.4941], ["O", 0.4466, 0.7864, 0.82], ["N", 0.5854, 0.103, 0.6775], ["O", 0.9162, 0.9597, 0.4709], ["O", 0.4313, 0.32, 0.9706], ["O", 0.7062, 0.0225, 0.82], ["O", 0.4315, 0.8323, 0.9512], ["O", 0.3533, 0.4523, 0.9207], ["O", 0.4025, 0.8455, 0.5398], ["Si", 0.5657, 0.124, 0.577], ["Si", 0.5839, 0.2516, 0.8735], ["O", 0.7938, 0.5806, 0.6242], ["O", 0.1016, 0.1559, 0.8975], ["Si", 0.5345, 0.8805, 0.5472], ["O", 0.2222, 0.1869, 0.5677], ["Si", 0.552, 0.7396, 0.8427], ["O", 0.7599, 0.4165, 0.6727], ["O", 0.5881, 0.1726, 0.4664], ["Si", 0.2264, 0.8052, 0.6478], ["O", 0.8186, 0.2171, 0.9473], ["O", 0.2808, 0.0022, 0.7358], ["Ga", 0.497, 0.5704, 0.6186], ["Si", 0.062, 0.1748, 0.4926], ["O", 0.1397, 0.7612, 0.6837], ["O", 0.0485, 0.0759, 0.6239], ["O", 0.8913, 0.383, 0.9783], ["Si", 0.9003, 0.3683, 0.4961], ["Si", 0.2518, 0.7529, 0.712], ["Si", 0.7093, 0.1421, 0.9426], ["O", 0.6731, 0.0927, 0.6024], ["N", 0.8453, 0.2039, 0.6682], ["O", 0.1601, 0.4236, 0.8895], ["Si", 0.861, 0.3379, 0.9353], ["O", 0.6787, 0.9293, 0.7181], ["O", 0.2278, 0.0673, 0.9511], ["O", 0.5884, 0.627, 0.8244], ["Si", 0.1285, 0.2663, 0.8037], ["O", 0.8365, 0.8618, 0.7939], ["O", 0.5403, 0.3078, 0.7732], ["O", 0.5866, 0.8027, 0.5817], ["O", 0.9207, 0.3828, 0.5416], ["O", 0.8871, 0.8791, 0.9915], ["N", 0.2377, 0.8246, 0.4871], ["N", 0.7699, 0.013, 0.9499], ["O", 0.0985, 0.9507, 0.7681], ["O", 0.5607, 0.1743, 0.8367], ["O", 0.2715, 0.3777, 0.7018], ["Si", 0.3331, 0.9142, 0.5049], ["Si", 0.9089, 0.5311, 0.8198], ["Si", 0.7474, 0.8694, 0.6839], ["O", 0.9909, 0.2789, 0.4808], ["O", 0.0273, 0.0701, 0.9885], ["O", 0.9297, 0.485, 0.478], ["O", 0.4131, 0.567, 0.5775], ["O", 0.2769, 0.025, 0.5221], ["Si", 0.478, 0.8568, 0.9086], ["O", 0.6913, 0.273, 0.7208], ["Ga", 0.7209, 0.8987, 0.9159], ["O", 0.0414, 0.2841, 0.8382], ["Si", 0.558, 0.562, 0.5008], ["Si", 0.9245, 0.6015, 0.6237], ["O", 0.0678, 0.4548, 0.7167], ["O", 0.4377, 0.2805, 0.6676], ["Si", 0.2616, 0.5072, 0.8939], ["O", 0.6327, 0.3691, 0.8601], ["O", 0.9868, 0.8996, 0.5874], ["O", 0.6051, 0.475, 0.6234], ["O", 0.3095, 0.5229, 0.8512], ["O", 0.9869, 0.9553, 0.9135], ["O", 0.0367, 0.7799, 0.5266], ["O", 0.7816, 0.7386, 0.4783], ["Si", 0.5818, 0.8011, 0.6296], ["O", 0.5183, 0.7425, 0.8877], ["N", 0.7745, 0.5165, 0.8323], ["Si", 0.7563, 0.8974, 0.8268], ["O", 0.1024, 0.2899, 0.6671], ["O", 0.6086, 0.5966, 0.4554], ["O", 0.7354, 0.7583, 0.9271], ["O", 0.1715, 0.894, 0.621], ["Si", 0.6861, 0.5762, 0.798], ["O", 0.576, 0.6437, 0.9636], ["O", 0.6563, 0.8211, 0.8373], ["O", 0.6888, 0.7787, 0.6563], ["O", 0.422, 0.9518, 0.4736], ["Si", 0.6492, 0.2378, 0.7623], ["Ga", 0.8623, 0.8534, 0.497], ["O", 0.4824, 0.9891, 0.8153], ["Si", 0.2805, 0.4713, 0.809], ["N", 0.5982, 0.1053, 0.7612], ["O", 0.783, 0.3198, 0.4838], ["Si", 0.1082, 0.6199, 0.9449], ["O", 0.945, 0.463, 0.7825], ["O", 0.9883, 0.2682, 0.5987], ["O", 0.6088, 0.8425, 0.512], ["O", 0.6212, 0.1567, 0.9763], ["O", 0.2094, 0.6183, 0.9131], ["Ga", 0.3632, 0.6564, 0.5424], ["O", 0.1454, 0.1349, 0.8021], ["O", 0.7679, 0.9718, 0.6546], ["N", 0.2682, 0.9223, 0.8142], ["O", 0.2922, 0.63, 0.7033]]}, "definitions": "The barrier for holes is the channel's valence edge less the insulator's, and that for electrons is the insulator's conduction edge less the channel's. By our own rule, the glass's valence edge passes over one filled level for every 20 anions, which in oxides usually puts it 0.2 to 0.7 eV under the highest, and with nitrogen can put it further. Its conduction edge passes over up to as many empty levels that are spread over fewer than ten atoms.", "run_times": ["r²SCAN and HSE06 on the channel's crystal in our DFT code (8 atoms): 64 s on 16 vCPUs (AMD EPYC).", "melt, quench and vibrations of the glass with PET-MAD, 6 runs (118 atoms): 3,017 to 3,439 s each on 4 vCPUs (AMD EPYC).", "r²SCAN relaxation of the glass in our DFT code, 6 runs (118 atoms): 112 to 218 s each on 16 vCPUs (AMD EPYC).", "levels of the glass in our DFT code, once with HSE06 and twice with dielectric-dependent PBE0, 6 runs (118 atoms): 243 to 452 s each on 16 vCPUs (AMD EPYC, Intel Xeon).", "melt and quench of the insulator on the channel with PET-MAD, 10 runs (282 atoms): 706 to 1,821 s each on 16 vCPUs (AMD EPYC, Intel Xeon).", "r²SCAN relaxation of the stack in our DFT code, 10 runs (282 atoms): 394 to 677 s each on 16 vCPUs (AMD EPYC, Intel Xeon)."]}